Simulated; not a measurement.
{"material": "amorphous Zr₀.₉Si₀.₁O₁.₂₂N₀.₅₂ on monolayer MoS₂", "family": "amorphous insulators on monolayer channels", "design": {"channel": "MoS2", "host": "Zr", "guest": "Si", "share": 0.1, "nitrogen": 0.3}, "what": "one cell of amorphous Zr₀.₉Si₀.₁O₁.₂₂N₀.₅₂", "formula": "Zr34N20O46Si4", "method": "Quenched from the melt with the learned potential PET-MAD, which also gave the vibrations, and relaxed with its cell in r²SCAN (our DFT code). The gap with vibrations is from one snapshot, so its difference from the gap at rest is noisy. A gap is at Γ. It passes over one filled level for every 20 anions, and up to as many empty ones that are spread over fewer than ten atoms. The optical permittivity is from r²SCAN in VASP.", "check_against_measurements": {"summary": "This method failed its check, against 20 barriers for holes by photoemission on MoS₂ and WS₂ of one or more layers. A change of insulator was 1.31 eV off (root mean square), where 0.5 was allowed and predicting no change gives 1.28. The values were 1.0 eV off, and the worst, one each of TiO₂ and ZnO, 2.5 eV. Three changes of channel on silica were 0.95 eV off, against 0.57. Six conduction edges by internal photoemission were from 0.4 eV too low to 1.4 eV too high. These figures are from before hydrogen was tethered to the anions in the melt. The channel's gap, which the barrier for electrons subtracts, is unchecked, as are the density, the permittivity and the bonds.", "properties": {}}, "caveats": ["By our own rule, a cell is partly crystallised if its cations' strongest Bragg peak is over half a perfect crystal's. Glassy ones have 0.15 to 0.4 of it, and some lie between.", "The hybrid's gaps of these glasses can miss those of real films by about 2 eV either way. Silica's is 9.9 eV against a measured 8.9 (Afanas'ev and Stesmans, 2000)."], "quench_ps": 13.8, "partly_crystallised": false, "density_g_cm3": 5.024, "optical_permittivity_zz": 5.164, "gap_ev": {"r2scan": 3.213, "hse06": 4.077, "dielectric_dependent_pbe0": 4.372, "dielectric_dependent_pbe0_with_vibrations": 4.061}, "cations": {"Si": {"anions_around": 4.25, "median_bond_angstrom": 1.704}, "Zr": {"anions_around": 6.206, "median_bond_angstrom": 2.141}}, "largest_force_left_ev_angstrom": 0.017, "structure_from_learned_potential": {"lattice_angstrom": [[11.194, 0.0, 0.0], [0.0, 11.194, 0.0], [0.0, 0.0, 11.194]], "sites_fractional": [["O", 0.4616, 0.8402, 0.8338], ["Zr", 0.1864, 0.1584, 0.2972], ["Zr", 0.6411, 0.116, 0.631], ["Zr", 0.8041, 0.653, 0.5654], ["O", 0.1681, 0.8631, 0.0578], ["O", 0.2632, 0.6636, 0.3526], ["O", 0.7756, 0.7225, 0.9892], ["Zr", 0.9621, 0.1777, 0.1036], ["Zr", 0.1438, 0.2779, 0.8466], ["Zr", 0.0853, 0.7739, 0.7119], ["O", 0.8161, 0.2256, 0.9937], ["N", 0.8518, 0.977, 0.4194], ["Zr", 0.4412, 0.3466, 0.2723], ["Zr", 0.0528, 0.3831, 0.5229], ["O", 0.4122, 0.306, 0.4436], ["O", 0.3781, 0.802, 0.2242], ["O", 0.4852, 0.0403, 0.718], ["O", 0.6866, 0.1149, 0.8179], ["Zr", 0.219, 0.8675, 0.4673], ["O", 0.8164, 0.3585, 0.758], ["Zr", 0.52, 0.8489, 0.6467], ["Si", 0.9687, 0.685, 0.332], ["O", 0.9705, 0.9932, 0.0797], ["O", 0.5983, 0.3058, 0.2225], ["N", 0.1175, 0.954, 0.5981], ["Zr", 0.7442, 0.6867, 0.1732], ["O", 0.938, 0.6589, 0.1868], ["Zr", 0.6667, 0.5632, 0.9168], ["O", 0.991, 0.6638, 0.8217], ["Zr", 0.287, 0.0297, 0.6872], ["N", 0.0057, 0.1214, 0.2887], ["O", 0.5901, 0.9852, 0.2688], ["Zr", 0.6955, 0.8651, 0.3993], ["N", 0.7803, 0.1336, 0.2071], ["O", 0.3676, 0.1799, 0.2027], ["N", 0.8304, 0.7078, 0.3836], ["N", 0.325, 0.6725, 0.0495], ["Zr", 0.4085, 0.9794, 0.2245], ["O", 0.3117, 0.3403, 0.9152], ["O", 0.761, 0.5104, 0.1525], ["N", 0.0648, 0.3438, 0.7025], ["Zr", 0.5495, 0.6132, 0.466], ["Zr", 0.7545, 0.3631, 0.5796], ["O", 0.1541, 0.1877, 0.101], ["O", 0.9227, 0.3487, 0.167], ["N", 0.0752, 0.4257, 0.9438], ["Si", 0.2998, 0.3161, 0.5365], ["O", 0.8943, 0.3216, 0.456], ["O", 0.6612, 0.9905, 0.0371], ["Si", 0.7023, 0.0095, 0.1715], ["O", 0.9623, 0.9225, 0.8252], ["N", 0.1742, 0.271, 0.4403], ["Zr", 0.7261, 0.3342, 0.1057], ["N", 0.9036, 0.797, 0.6399], ["O", 0.4455, 0.665, 0.6079], ["N", 0.1796, 0.6946, 0.577], ["O", 0.2435, 0.5975, 0.8317], ["N", 0.6758, 0.5096, 0.5245], ["N", 0.6462, 0.7554, 0.5367], ["Zr", 0.0891, 0.9846, 0.9333], ["N", 0.4003, 0.9831, 0.0364], ["N", 0.362, 0.9005, 0.57], ["O", 0.9162, 0.5086, 0.6065], ["O", 0.6094, 0.9748, 0.5242], ["O", 0.291, 0.1893, 0.6202], ["Zr", 0.3328, 0.1597, 0.0116], ["Zr", 0.195, 0.7355, 0.185], ["Zr", 0.5575, 0.0043, 0.8924], ["Zr", 0.9576, 0.9458, 0.2612], ["N", 0.8371, 0.1221, 0.6379], ["O", 0.748, 0.633, 0.7644], ["Zr", 0.2499, 0.5068, 0.9953], ["Zr", 0.8208, 0.7936, 0.8253], ["O", 0.1345, 0.5691, 0.1299], ["Zr", 0.3223, 0.5604, 0.6801], ["O", 0.0076, 0.158, 0.9037], ["Zr", 0.8333, 0.1625, 0.3849], ["O", 0.0482, 0.5724, 0.3972], ["N", 0.2555, 0.9924, 0.3261], ["O", 0.684, 0.2194, 0.4784], ["Zr", 0.9631, 0.4988, 0.0838], ["O", 0.6255, 0.3879, 0.9617], ["O", 0.8459, 0.4931, 0.9444], ["Zr", 0.3291, 0.8265, 0.9528], ["N", 0.2301, 0.0983, 0.8666], ["O", 0.4752, 0.5195, 0.3267], ["O", 0.6759, 0.8875, 0.7787], ["O", 0.3733, 0.4539, 0.133], ["O", 0.4873, 0.1836, 0.9216], ["O", 0.6006, 0.7163, 0.2941], ["Zr", 0.4937, 0.3444, 0.8177], ["O", 0.6006, 0.2925, 0.6828], ["O", 0.3701, 0.384, 0.672], ["O", 0.5068, 0.5237, 0.8233], ["Zr", 0.9321, 0.971, 0.5904], ["Zr", 0.4526, 0.6316, 0.1823], ["Si", 0.1856, 0.5997, 0.4582], ["N", 0.2349, 0.4737, 0.5267], ["N", 0.0646, 0.805, 0.3221], ["O", 0.2035, 0.8665, 0.8219], ["Zr", 0.9547, 0.485, 0.7936], ["O", 0.7793, 0.8826, 0.2069], ["O", 0.5836, 0.6411, 0.066], ["Zr", 0.8458, 0.1908, 0.8129]]}, "structure_after_r2scan": {"lattice_angstrom": [[11.302, 0.029, -0.025], [0.029, 11.34, 0.037], [-0.025, 0.037, 10.91]], "sites_fractional": [["O", 0.4605, 0.8485, 0.8381], ["Zr", 0.1869, 0.158, 0.2985], ["Zr", 0.6411, 0.1192, 0.6258], ["Zr", 0.804, 0.6536, 0.5672], ["O", 0.1695, 0.8698, 0.0639], ["O", 0.2695, 0.6576, 0.3426], ["O", 0.7722, 0.7187, 0.9922], ["Zr", 0.963, 0.1781, 0.1042], ["Zr", 0.1435, 0.2759, 0.8414], ["Zr", 0.0898, 0.7604, 0.7228], ["O", 0.817, 0.2269, 0.9948], ["N", 0.8585, 0.97, 0.4243], ["Zr", 0.4409, 0.3477, 0.2733], ["Zr", 0.0504, 0.3897, 0.515], ["O", 0.4106, 0.3017, 0.4461], ["O", 0.3758, 0.8073, 0.2042], ["O", 0.4847, 0.0449, 0.7137], ["O", 0.6848, 0.1183, 0.8144], ["Zr", 0.2169, 0.8704, 0.4717], ["O", 0.8166, 0.3565, 0.7558], ["Zr", 0.5209, 0.8519, 0.6475], ["Si", 0.9691, 0.685, 0.3307], ["O", 0.9686, 0.9965, 0.0772], ["O", 0.5935, 0.3017, 0.2154], ["N", 0.1203, 0.9568, 0.6032], ["Zr", 0.7424, 0.6825, 0.1773], ["O", 0.9366, 0.6568, 0.1838], ["Zr", 0.6632, 0.5619, 0.9159], ["O", 0.9875, 0.6578, 0.8295], ["Zr", 0.2896, 0.0345, 0.689], ["N", 0.0093, 0.1168, 0.2921], ["O", 0.5934, 0.9833, 0.2683], ["Zr", 0.7003, 0.8674, 0.3999], ["N", 0.7846, 0.1293, 0.2128], ["O", 0.3664, 0.1809, 0.2062], ["N", 0.8305, 0.7068, 0.3806], ["N", 0.3178, 0.6686, 0.0422], ["Zr", 0.4111, 0.9811, 0.2298], ["O", 0.3081, 0.3387, 0.9147], ["O", 0.7587, 0.5081, 0.1605], ["N", 0.0641, 0.3491, 0.6974], ["Zr", 0.5513, 0.618, 0.4652], ["Zr", 0.7525, 0.3652, 0.5747], ["O", 0.1533, 0.1876, 0.1005], ["O", 0.9213, 0.3456, 0.1717], ["N", 0.0706, 0.4168, 0.945], ["Si", 0.2977, 0.321, 0.538], ["O", 0.8955, 0.3204, 0.456], ["O", 0.6684, 0.9942, 0.0331], ["Si", 0.7065, 0.0095, 0.1721], ["O", 0.9612, 0.9186, 0.8244], ["N", 0.1742, 0.2778, 0.4388], ["Zr", 0.7273, 0.3346, 0.1089], ["N", 0.9097, 0.7905, 0.6423], ["O", 0.4464, 0.6703, 0.6073], ["N", 0.1826, 0.696, 0.5742], ["O", 0.2272, 0.5908, 0.8215], ["N", 0.6777, 0.5136, 0.5229], ["N", 0.6489, 0.7567, 0.5387], ["Zr", 0.089, 0.9833, 0.9328], ["N", 0.4072, 0.9927, 0.0393], ["N", 0.3621, 0.9025, 0.5703], ["O", 0.9139, 0.5094, 0.6039], ["O", 0.6115, 0.9746, 0.5237], ["O", 0.2815, 0.1959, 0.6284], ["Zr", 0.3324, 0.1626, 0.013], ["Zr", 0.1907, 0.7309, 0.1813], ["Zr", 0.5563, 0.0108, 0.8934], ["Zr", 0.9597, 0.9443, 0.2614], ["N", 0.8376, 0.1209, 0.6313], ["O", 0.7447, 0.6358, 0.764], ["Zr", 0.2449, 0.5045, 0.994], ["Zr", 0.818, 0.7929, 0.8282], ["O", 0.1305, 0.5664, 0.1272], ["Zr", 0.3278, 0.5607, 0.6802], ["O", 0.0075, 0.1558, 0.8971], ["Zr", 0.8407, 0.1567, 0.3943], ["O", 0.0521, 0.5735, 0.3951], ["N", 0.2571, 0.9945, 0.3292], ["O", 0.6856, 0.2217, 0.4719], ["Zr", 0.9613, 0.4946, 0.0869], ["O", 0.6268, 0.3885, 0.9583], ["O", 0.8428, 0.4907, 0.9469], ["Zr", 0.334, 0.8345, 0.9651], ["N", 0.2295, 0.0951, 0.8681], ["O", 0.482, 0.5177, 0.3256], ["O", 0.6763, 0.8885, 0.7805], ["O", 0.3669, 0.4551, 0.1349], ["O", 0.4855, 0.1872, 0.9203], ["O", 0.5971, 0.7192, 0.2943], ["Zr", 0.4943, 0.3445, 0.8165], ["O", 0.6013, 0.2957, 0.679], ["O", 0.3714, 0.3846, 0.6708], ["O", 0.5, 0.5242, 0.8219], ["Zr", 0.937, 0.9657, 0.6015], ["Zr", 0.4472, 0.6311, 0.1812], ["Si", 0.1909, 0.6005, 0.4546], ["N", 0.2404, 0.4762, 0.5237], ["N", 0.0664, 0.8009, 0.3205], ["O", 0.2041, 0.8607, 0.8292], ["Zr", 0.953, 0.4809, 0.7938], ["O", 0.7817, 0.8829, 0.2072], ["O", 0.5799, 0.636, 0.0658], ["Zr", 0.8439, 0.1903, 0.8117]]}, "run_times": ["r²SCAN and HSE06 on the channel in our DFT code, 2 runs (3 to 12 atoms): 8 to 30 s each on 16 vCPUs (AMD EPYC, Intel Xeon).", "melt, quench and vibrations of the glass with PET-MAD, 6 runs (104 atoms): 946 to 2,155 s each on 4 vCPUs (AMD EPYC, Intel Xeon).", "r²SCAN relaxation of the glass in our DFT code, 6 runs (104 atoms): 159 to 1,494 s each on 16 vCPUs (AMD EPYC, Intel Xeon).", "levels of the glass in our DFT code, once with HSE06 and twice with dielectric-dependent PBE0, 6 runs (104 atoms): 212 to 431 s each on 16 vCPUs (AMD EPYC).", "melt and quench of the film with PET-MAD, 16 runs (121 atoms): 1,319 to 2,194 s each on 4 vCPUs (AMD EPYC, Intel Xeon).", "relaxation of the sheet on the film with PET-MAD and D3, 16 runs (157 atoms): 412 to 979 s each on 4 vCPUs (AMD EPYC).", "r²SCAN+rVV10 relaxation of the stack in our DFT code, 16 runs (157 atoms): 68 to 267 s each on 16 vCPUs (AMD EPYC, Intel Xeon)."]}